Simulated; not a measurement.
{"formula": "SrIn2As2", "space_group": "P6_3/mmc", "property": "a first look at the mean thermal expansion and, from orthorhombic up, each axis's", "method": {"name": "quasi-harmonic phonons in a learned potential, starting from the crystal as relaxed in r²SCAN+rVV10", "program": "the learned potential PET-OMAD", "settings": {"potential": "PET-OMAD"}, "run_in": "PET-OMAD", "by_quantity": ["bulk modulus: PET-OMAD, Reuss's bound at 300 K, on a structure that the potential relaxed and DFT didn't", "Grüneisen parameter: PET-OMAD, quasi-harmonic to first order, on a structure that the potential relaxed and DFT didn't, at 300 K", "heat capacity: PET-OMAD, quasi-harmonic to first order, at constant pressure, on a structure that the potential relaxed and DFT didn't, at 300 K", "linear thermal expansion: PET-OMAD, quasi-harmonic to first order, on a structure that the potential relaxed and DFT didn't, at 300 K; a mean over directions"], "in_general": "The potential, not DFT, relaxes the crystal, whose phonons are calculated with it pulled and pushed. Grüneisen's relation gives the expansion, at the volume of 0 K. A potential's phonons can change erratically with strain. Which axis expands most is often wrong. The potential gives the forces and stresses. Our own scripts relax the crystal and take its compliance and force constants by finite differences, phonopy interpolates those, and the scripts sum over the modes.", "caveats": ["The phonons are on a dense mesh, with the crystal pulled and pushed a little. The axes are those of its cell in P6_3/mmc, with a = 4.23 and c = 18.01 Å. The values along them are very unsure: the length of our pulls alone can part two equivalent directions by 10 × 10⁻⁶/K, as it did when hcp Zr was treated as orthorhombic.", "In our test PET-OMAD ranked the axes rightly for only 11 of 22 crystals. It leaves out electrons, spins, defects, melting and other changes of phase, and any anharmonicity beyond the modes' shift with strain.", "This first-order formula was chosen here over the full quasi-harmonic one because it matched measured expansions better, and this crystal may have been among those compared."]}, "notes": ["Thermal expansion, quasi-harmonic to first order, in the learned potential PET-OMAD, which learned PBEsol. The potential itself relaxed the crystal, to 27.86 Å³ per atom, and every value here is for that structure, which DFT didn't relax. The phonons are on a dense mesh, with the crystal pulled and pushed a little. The axes are those of its cell in P6_3/mmc, with a = 4.23 and c = 18.01 Å. The values along them are very unsure: the length of our pulls alone can part two equivalent directions by 10 × 10⁻⁶/K, as it did when hcp Zr was treated as orthorhombic. In our test PET-OMAD ranked the axes rightly for only 11 of 22 crystals. It leaves out electrons, spins, defects, melting and other changes of phase, and any anharmonicity beyond the modes' shift with strain."], "values": {"mean_linear_thermal_expansion_at_300_K_by_a_learned_potential_in_10⁻⁶/K": 14.6, "mean_linear_thermal_expansion_from_300_to_1000_K_by_a_learned_potential_in_10⁻⁶/K": null, "mean_Grüneisen_parameter_at_300_K_by_a_learned_potential": 1.4, "thermal_pressure_coefficient_at_300_K_by_a_learned_potential_in_MPa/K": 2.0, "Reuss_bulk_modulus_at_300_K_by_a_learned_potential_in_GPa": "43.1 (and 46.5 at 0 K without vibrations)", "heat_capacity_at_constant_pressure_at_300_K_by_a_learned_potential_in_J/(K·mol_of_atoms)": 24.6, "thermal_expansion_along_a_at_300_K_by_a_learned_potential_in_10⁻⁶/K": 4.2, "thermal_expansion_along_b_at_300_K_by_a_learned_potential_in_10⁻⁶/K": 4.2, "thermal_expansion_along_c_at_300_K_by_a_learned_potential_in_10⁻⁶/K": 35.5}, "structure": {"cell": {"a": 4.229, "c": 18.13}, "sites": [["Sr", "2a", 0, 0, 0], ["In", "4f", "1/3", "2/3", 0.1733], ["As", "4f", "1/3", "2/3", 0.6087]], "relaxed_in": "r²SCAN+rVV10", "starting_structure": "a calculated one from the Materials Project"}, "notes_on_the_results": {"notes": ["At 300 K the mean linear coefficient is 14.6 × 10⁻⁶/K: 4.2 across c and 35.5 along c. The mean coefficient is 10.9 at 100 K, 13.9 at 200 K, 14.9 at 400 K and 15.0 at 500 K. By 700 K its length along an axis has changed by over 1.7%, beyond which this first-order theory isn't trusted. At face value, and if the crystal stays solid, it gives an average of 15.1 from 300 to 1000 K, which isn't counted as a result. The modes and the stiffness are kept as at 0 K, so a real crystal's coefficient usually rises further when hot.", "At 300 K the coefficient is the mean Grüneisen parameter, 1.40, times the heat capacity, 1.43 J/(K cm³), over three times the bulk modulus, 45.5 GPa by Reuss's bound, all at the volume that zero-point motion gives at 0 K. The first two multiply to the thermal pressure coefficient, by which the pressure rises at fixed volume: 2.00 MPa/K.", "The lowest third of the modes, at 60 cm⁻¹ on average and with 60% of their kinetic energy on In, have a Grüneisen parameter of 0.65, and add 2.3 × 10⁻⁶/K to the mean coefficient. For the middle third (123 cm⁻¹, 42% on Sr) those are 1.80 and 6.3, and for the highest (182 cm⁻¹, 66% on As) 1.77 and 6.0.", "If the cell were held, the thermal pressure would grow by 1.40 across c and 3.06 along c, in MPa/K. The compliances that turn that into strain, at the volume of 0 K, are S₁₁ + S₁₂ = 10.4, S₁₃ = −3.39 and S₃₃ = 14.7 per TPa.", "Zero-point motion changes the static crystal's volume by +0.45%, and warming to 300 K by a further +0.98%. That takes the bulk modulus from the static crystal's 46.5 GPa to 43.1. The heat capacity at 300 K is 24.1 J/(K·mol of atoms) at constant volume, and 24.6 at constant pressure."]}, "run_times": {"this_calculation": ["The learned potential PET-OMAD, relaxation (10 atoms): 8 s on 4 vCPUs (Intel Xeon).", "The learned potential PET-OMAD, relaxation, and quasi-harmonic phonons in supercells (10-atom unit cell): 36 s on 4 vCPUs (Intel Xeon).", "Together these used 2.9 vCPU-minutes."]}}